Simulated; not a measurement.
{"formula": "YPtSn", "space_group": "P-62m", "property": "surface energy and work function", "of": {"face": "(1 1 -2 1)", "terminations": ["PtSn, with Y at 0.50 Å beneath it as cut", "2 Pt, with 2 Y at 0.26 Å beneath it as cut"]}, "method": {"name": "r²SCAN on a slab", "program": "dft", "known_error": "In our r²SCAN tests, work functions were 0.2 eV too low on average and up to 0.7 (37 faces of 16 crystals), and five elements' mean surface energies within 21% of measurement; compounds' are untested."}, "notes": ["The surface stress is rough: in our test on one face of a metal, it went from 0.8 to 1.9 N/m with the mesh and the thickness.", "The cut breaks 12.6 Y–Sn (3.22 to 3.33 Å), 9.8 Y–Pt (3.03 Å), 7.0 Pt–Sn (2.79 to 2.82 Å) and 2.8 Sn–Sn (3.35 Å) bonds per nm², for the two new faces together.", "The slab's two sides differ, so its energy and stress are their means, and any pair of numbers is in the order of the terminations.", "The slab is bare and stoichiometric. A learned potential (PET-OMat) chose its cut and starting positions, from which r²SCAN relaxed it, with its middle held. A reconstruction may have been missed, and no other thickness was tried.", "The values leave out spin–orbit coupling."], "structure": {"cell": {"a": 7.483, "c": 4.017}, "sites": [["Y", "3f", 0.4052, 0, 0], ["Pt", "1a", 0, 0, 0], ["Pt", "2d", "1/3", "2/3", 0.5], ["Sn", "3g", 0.7413, 0, 0.5]], "relaxed_in": "r²SCAN", "starting_structure": "a calculated one from the Open Quantum Materials Database", "slab": {"atoms": 36, "thickness_A": 11.0, "surface_cell": {"a": 8.49, "b": 8.49, "gamma": 99.5}}}, "values": {"mean_surface_energy_J_per_m2": 1.12, "work_function_eV": [4.23, 3.62], "mean_tensile_surface_stress_averaged_over_directions_N_per_m": 1.6, "outer_atoms_move_out_from_slab_middle_A": [{"Pt": -0.19, "Sn": 0.03}, {"Pt": -0.29}]}, "ground_state": {"method": "r²SCAN", "program": "dft", "energy_above_hull_meV_per_atom": 0, "magnetic_order": "none"}, "run_times": {"this_property": ["The learned potential PET-OMat, first guess at the structure, which DFT may not use (9 atoms): 8 s on 4 vCPUs (Intel Xeon).", "The learned potential PET-OMat, screening and relaxations of candidate slabs, 3 runs (at most 112 atoms): from 23 s (1 face) to 2.0 min (11 faces) on 16 vCPUs (Intel Xeon), summing to 2.8 min.", "r²SCAN relaxation in a fixed cell, 3 runs (cell with vacuum): from 35 s (18 atoms, 45 k-points, 4 steps) to 82 s (36 atoms, 25 k-points, 6 steps) on 16 vCPUs (AMD EPYC), summing to 2.6 min.", "r²SCAN single point, 3 runs (cell with vacuum): from 35 s (18 atoms, 112 k-points) to 89 s (36 atoms, 49 k-points) on 16 vCPUs (AMD EPYC), summing to 2.9 min.", "r²SCAN single point, 3 runs (9 atoms): from 41 s (1,088 k-points) to 2.5 min (1,176 k-points) on 4 vCPUs (AMD EPYC), summing to 5.5 min.", "Together these used 2.6 vCPU-hours.", "These runs were for 3 cuts of its faces together."]}}